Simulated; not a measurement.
{"formula": "CsAuI3", "space_group": "I4/mmm", "property": "an insulator's gap by self-consistent GW, the same whatever the starting functional", "method": {"name": "QSGW, starting from the crystal as relaxed in r²SCAN+rVV10", "program": "VASP 6.6.1; our DFT code", "as_run": ["QSGW, by VASP on top of our DFT code's G₀W₀, on the structure that r²SCAN+rVV10 relaxed in our DFT code, without spin–orbit coupling or phonons. Starting from HSE06, the levels and orbitals are iterated in both G and the screening."], "by_quantity": ["band gap, least direct gap: QSGW"], "in_general": "Quasiparticle self-consistent GW iterates the levels and orbitals until they reproduce themselves, so it doesn't depend on the starting functional. Its screening lacks the attraction between electrons and holes and is too weak, so its gaps were 0.55 eV wider than measured ones on average over 154 crystals (Großmann and colleagues, 2025). Spin–orbit coupling and phonons, which both narrow gaps, are left out. Our DFT code calculates the first step and VASP the further cycles. Our own scripts extrapolate the first step in plane waves and k-points, add the cycles' change, corrected for their coarse mesh, and interpolate onto denser bands."}, "notes": ["QSGW, by VASP on top of our DFT code's G₀W₀, on the structure that r²SCAN+rVV10 relaxed in our DFT code, without spin–orbit coupling or phonons. Starting from HSE06, the levels and orbitals are iterated in both G and the screening."], "structure": {"cell": {"a": 8.216, "c": 11.992}, "sites": [["Cs", "4d", 0, 0.5, 0.25], ["Au", "2a", 0, 0, 0], ["Au", "2b", 0, 0, 0.5], ["I", "4e", 0, 0, 0.2183], ["I", "8h", 0.2689, 0.2689, 0]], "relaxed_in": "r²SCAN+rVV10", "starting_structure": "a measured one from the Crystallography Open Database"}, "values": {"band_gap_by_QSGW_in_eV": 1.21, "least_direct_gap_by_QSGW_in_eV": 1.26}, "notes_on_the_results": {"notes": ["Band gap by QSGW: 1.21 eV, indirect, from a point near k = (0.4, 0, 0) to a point near k = (0.49, 0, 0.01). At their nearest, the two edges' k-points lie 0.07 Å⁻¹ apart. The least direct gap is 1.26 eV, at a point near k = (0.44, 0, 0.03). Here k is in the reciprocal axes of the conventional cell.", "Between the two edge states HSE06 gives a gap of 0.73 eV, one step of GW from it gives 0.90 and QSGW gives 1.21.", "Spin–orbit coupling narrows r²SCAN's gap by 0.04 eV, which isn't included."], "on_the_method": {"caveats": ["The numerical error is about ±0.25 eV, its largest part from the first step's extrapolations."], "uncertainty_of_the_calculation": {"band gap": "0.25 eV"}}}, "run_times": {"this_calculation": ["Our DFT code, G₀W₀@HSE06 quasiparticle energies with their ground state, 2 runs (10 atoms, 998 bands, 100 eV screening cutoff): 31 s (16 k-points) and 37 s (3×3×3 k-mesh) on 16 vCPUs (AMD EPYC).", "Our DFT code, G₀W₀@HSE06 quasiparticle energies with their ground state (10 atoms, 4×4×4 k-mesh, 998 bands, 100 eV screening cutoff): 56 s on 60 vCPUs (AMD EPYC).", "Our DFT code, G₀W₀@r²SCAN quasiparticle energies with their ground state, 3 runs (10 atoms, 1 k-point): from 16 s (998 bands, 100 eV screening cutoff) to 93 s (2,027 bands, 165 eV screening cutoff) on 4 vCPUs (Intel Xeon), summing to 2.7 min.", "Our DFT code, G₀W₀@r²SCAN quasiparticle energies with their ground state (10 atoms, 1 k-point, 3,932 bands, 260 eV screening cutoff): 54 s on 16 vCPUs (AMD EPYC).", "Our DFT code, r²SCAN+rVV10 single point with band energies, 2 runs (10 atoms, 75 k-points): 9 s (bands at 6 k-points) and 12 s (bands at 7 k-points) on 4 vCPUs (AMD EPYC).", "Our DFT code, r²SCAN single point, 2 runs (10 atoms): 11 s (3×3×3 k-mesh) and 21 s (5×5×5 k-mesh) on 4 vCPUs.", "Our DFT code, r²SCAN single point with band energies (10 atoms, 75 k-points, bands at 60 k-points): 8 s on 16 vCPUs (AMD EPYC).", "Our DFT code, r²SCAN single point with band energies, 5 runs (10 atoms, 75 k-points): from 11 s (bands at 5 k-points) to 23 s (bands at 33 k-points) on 4 vCPUs (Intel Xeon), summing to 83 s.", "Our DFT code, r²SCAN+SOC single point with band energies, 2 runs (10 atoms, 75 k-points): 16 s (bands at 9 k-points) and 40 s (with a search for the band edges over many further k-points) on 16 vCPUs (AMD EPYC)."]}}